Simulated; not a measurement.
{"material": "amorphous Ho₂O₃ on monolayer WSe₂", "family": "amorphous insulators on monolayer channels", "design": {"channel": "WSe2", "host": "Ho", "guest": null, "share": 0.4, "nitrogen": 0}, "what": "one periodic stack of amorphous Ho₂O₃ and monolayer WSe₂, with two interfaces", "formula": "Ho46W12H8O73Se24", "method": "A stack is periodic, with one perfect trigonal prismatic sheet of 12 formula units between the two faces of a film of the insulator. The film was melted and quenched alone by the learned potential PET-MAD, with every mass set to 25 u, and four hydrogens on each face, which extra anions balance (two H₂O in an oxide). Restraints kept it within 21 Å, the anions apart, and each hydrogen on an anion near its face. That potential, with D3's dispersion, laid the sheet on the film and set the stack's height. Then r²SCAN+rVV10 relaxed its atoms for up to about eight steps at Γ, and r²SCAN at one other k-point lined up the sheet and the film's middle by the potentials at their atoms. The insulator's edges are medians over 6 cells of the glass alone, which PET-MAD quenched and r²SCAN relaxed. They are from PBE0 with 1/ε∞ of exact exchange, in one snapshot of PET-MAD's zero-point and 300 K vibrations. The sheet is cut from the 2H crystal, as r²SCAN+rVV10 relaxes that. Its edges are the free sheet's in HSE06, each moved as spin–orbit coupling moves r²SCAN's. The code is our DFT code, but for the crystal, the spin–orbit shifts and the glass's ε∞, which are VASP's.", "check_against_measurements": {"summary": "This method failed its check, against 20 barriers for holes by photoemission on MoS₂ and WS₂ of one or more layers. A change of insulator was 1.31 eV off (root mean square), where 0.5 was allowed and predicting no change gives 1.28. The values were 1.0 eV off, and the worst, one each of TiO₂ and ZnO, 2.5 eV. Three changes of channel on silica were 0.95 eV off, against 0.57. Six conduction edges by internal photoemission were from 0.4 eV too low to 1.4 eV too high. These figures are from before hydrogen was tethered to the anions in the melt. The channel's gap, which the barrier for electrons subtracts, is unchecked, as are the density, the permittivity and the bonds.", "properties": {}}, "known_limit": "Where our DFT code holds a lanthanide's 4f shell in the core, it uses pslibrary's PAW files with an added f projector. That projector was set by agreement with VASP, so a repeat in VASP isn't wholly independent.", "caveats": ["The barriers rest on the dipoles of the film's faces, which the potential and the assumed amount of hydrogen set, and the standard errors leave that out. The potential feels no long-range field, and nothing keeps a film unpolarised. So a stack's barriers are for the film's middle, between faces whose own can differ by 2 eV. An insulator that is grown on a sheet may meet it quite differently, and its screening of the sheet's gap isn't included.", "A stack has a gap if r²SCAN gives it over 0.3 eV at its one k-point. The others are averaged in, and the mean is unsound if they are the majority.", "The learned potential treated Ho as Y. DFT has Ho with its 4f shell in the core, so the edges leave out any 4f levels.", "By our own rule, a cell is partly crystallised if its cations' strongest Bragg peak is over half a perfect crystal's. Glassy ones have 0.15 to 0.4 of it, and some lie between.", "The hybrid's gaps of these glasses can miss those of real films by about 2 eV either way. Silica's is 9.9 eV against a measured 8.9 (Afanas'ev and Stesmans, 2000).", "The quick quench leaves defects in some films, such as molecules of water, or silicon with under four anions."], "this_stack": {"electron_barrier_ev": 2.827, "hole_barrier_ev": 0.655, "r2scan_gap_at_one_k_point_ev": 1.303}, "mean_of_all_stacks": {"electron_barrier_ev": 2.471, "hole_barrier_ev": 1.01, "percent_with_a_gap": 100.0}, "partly_crystallised": false, "strongest_bragg_peak_of_the_cations": 0.303, "closest_pair_across_without_hydrogen": {"atoms": "Se–O", "angstrom": 2.95}, "hydrogens_on_no_anion": 0, "oxygens_with_two_or_more_hydrogens": 0, "quench_ps": 14.4, "structure_from_learned_potential": {"lattice_angstrom": [[11.424, 0.0, 0.0], [-5.712, 9.894, 0.0], [0.0, 0.0, 24.349]], "sites_fractional": [["W", 0.1887, 0.6674, 0.0643], ["Se", 0.8563, 0.3351, 0.9973], ["Se", 0.8566, 0.3349, 0.1335], ["W", 0.3547, 0.001, 0.0642], ["Se", 0.0214, 0.6673, 0.9965], ["Se", 0.0222, 0.6687, 0.1321], ["W", 0.1891, 0.1665, 0.0642], ["Se", 0.8556, 0.8335, 0.9969], ["Se", 0.8557, 0.8335, 0.1338], ["W", 0.3538, 0.4965, 0.0645], ["Se", 0.0223, 0.1675, 0.996], ["Se", 0.0238, 0.1677, 0.1334], ["W", 0.5219, 0.8345, 0.0646], ["Se", 0.1893, 0.5004, 0.9964], ["Se", 0.1901, 0.5011, 0.1327], ["W", 0.5225, 0.3334, 0.0649], ["Se", 0.1886, 0.0002, 0.9954], ["Se", 0.1888, 0.0007, 0.1331], ["W", 0.6918, 0.6658, 0.065], ["Se", 0.3564, 0.3322, 0.9957], ["Se", 0.3549, 0.3318, 0.1332], ["W", 0.8578, 0.0009, 0.0652], ["Se", 0.5223, 0.6641, 0.9982], ["Se", 0.5224, 0.6646, 0.131], ["W", 0.6894, 0.1692, 0.0654], ["Se", 0.356, 0.8338, 0.9959], ["Se", 0.3539, 0.8339, 0.1321], ["W", 0.8552, 0.5004, 0.0651], ["Se", 0.5236, 0.1677, 0.9963], ["Se", 0.5209, 0.1664, 0.1335], ["W", 0.0224, 0.8353, 0.0646], ["Se", 0.6895, 0.4992, 0.9963], ["Se", 0.6891, 0.4993, 0.1336], ["W", 0.0228, 0.334, 0.0649], ["Se", 0.6913, 0.0029, 0.9976], ["Se", 0.6902, 0.0016, 0.1326], ["Ho", 0.6827, 0.5352, 0.7697], ["Ho", 0.4051, 0.0306, 0.3678], ["O", 0.9156, 0.5061, 0.6038], ["Ho", 0.5134, 0.7993, 0.6071], ["Ho", 0.3652, 0.6335, 0.8674], ["O", 0.581, 0.1849, 0.2889], ["O", 0.2882, 0.3256, 0.3118], ["O", 0.0156, 0.288, 0.6305], ["O", 0.5962, 0.4505, 0.8513], ["O", 0.0503, 0.5257, 0.8713], ["Ho", 0.4671, 0.3074, 0.2935], ["Ho", 0.8025, 0.4105, 0.6773], ["O", 0.9393, 0.0438, 0.5551], ["O", 0.5789, 0.7179, 0.5424], ["O", 0.3019, 0.6652, 0.5718], ["Ho", 0.6335, 0.0174, 0.2866], ["O", 0.1977, 0.1037, 0.8022], ["O", 0.46, 0.6689, 0.6784], ["O", 0.5571, 0.8225, 0.8886], ["O", 0.3181, 0.1607, 0.633], ["Ho", 0.8535, 0.7852, 0.6658], ["Ho", 0.2583, 0.8314, 0.6679], ["O", 0.0654, 0.3128, 0.3823], ["O", 0.0577, 0.6714, 0.3949], ["Ho", 0.0164, 0.8342, 0.4185], ["Ho", 0.5145, 0.8025, 0.4028], ["O", 0.2412, 0.5529, 0.3186], ["O", 0.6508, 0.3019, 0.7697], ["O", 0.6859, 0.883, 0.3356], ["O", 0.6379, 0.0265, 0.5666], ["O", 0.8831, 0.7674, 0.5775], ["Ho", 0.2972, 0.5108, 0.7235], ["O", 0.5423, 0.6107, 0.3792], ["Ho", 0.0938, 0.486, 0.5843], ["O", 0.4301, 0.6452, 0.7889], ["Ho", 0.1742, 0.1354, 0.3582], ["O", 0.3035, 0.0924, 0.3055], ["Ho", 0.2938, 0.7222, 0.2703], ["Ho", 0.0697, 0.6182, 0.7827], ["O", 0.8024, 0.2278, 0.8766], ["Ho", 0.8944, 0.603, 0.5255], ["Ho", 0.1872, 0.2553, 0.6021], ["Ho", 0.6011, 0.8041, 0.7372], ["O", 0.0703, 0.8146, 0.8053], ["Ho", 0.5788, 0.1095, 0.7252], ["O", 0.5108, 0.8217, 0.2365], ["O", 0.593, 0.2589, 0.6531], ["O", 0.6465, 0.0979, 0.3828], ["O", 0.2614, 0.4074, 0.8667], ["O", 0.7087, 0.4994, 0.3306], ["Ho", 0.6479, 0.5115, 0.4245], ["O", 0.4367, 0.1588, 0.8597], ["O", 0.4813, 0.9458, 0.6607], ["Ho", 0.1098, 0.9366, 0.5692], ["O", 0.0902, 0.8792, 0.6609], ["O", 0.7924, 0.1952, 0.6925], ["O", 0.3364, 0.995, 0.7369], ["Ho", 0.0344, 0.3219, 0.8563], ["O", 0.6968, 0.9263, 0.4523], ["O", 0.3763, 0.4379, 0.6052], ["Ho", 0.8183, 0.0895, 0.6149], ["Ho", 0.7779, 0.8409, 0.5144], ["O", 0.4948, 0.4344, 0.486], ["O", 0.058, 0.5569, 0.5066], ["O", 0.9783, 0.0123, 0.7131], ["Ho", 0.9876, 0.2169, 0.7256], ["O", 0.1639, 0.3728, 0.5319], ["Ho", 0.9638, 0.933, 0.7994], ["O", 0.4281, 0.8698, 0.3298], ["O", 0.7228, 0.8821, 0.6525], ["O", 0.8781, 0.5429, 0.7507], ["O", 0.9386, 0.1249, 0.8128], ["O", 0.1572, 0.8061, 0.2751], ["O", 0.2494, 0.276, 0.4278], ["O", 0.3349, 0.622, 0.4477], ["Ho", 0.0422, 0.3588, 0.2978], ["O", 0.1995, 0.2829, 0.6993], ["Ho", 0.736, 0.0223, 0.8542], ["O", 0.7016, 0.5472, 0.6751], ["O", 0.9866, 0.0215, 0.4155], ["O", 0.5018, 0.2719, 0.3871], ["Ho", 0.2823, 0.9694, 0.8221], ["O", 0.2848, 0.9018, 0.5777], ["Ho", 0.3756, 0.3138, 0.8293], ["O", 0.9207, 0.4241, 0.34], ["Ho", 0.6499, 0.2928, 0.8566], ["O", 0.2732, 0.7654, 0.8496], ["O", 0.6168, 0.98, 0.7817], ["O", 0.4536, 0.4117, 0.7473], ["Ho", 0.8366, 0.0713, 0.384], ["O", 0.2347, 0.0178, 0.4144], ["O", 0.2027, 0.1369, 0.529], ["Ho", 0.4777, 0.0956, 0.5933], ["O", 0.1865, 0.6368, 0.7066], ["Ho", 0.6895, 0.695, 0.3129], ["Ho", 0.7085, 0.3075, 0.3579], ["O", 0.8347, 0.8961, 0.8736], ["Ho", 0.2005, 0.0829, 0.7087], ["O", 0.791, 0.4345, 0.4456], ["O", 0.7649, 0.7604, 0.7588], ["O", 0.0618, 0.5443, 0.2461], ["O", 0.553, 0.5262, 0.2514], ["O", 0.8105, 0.7003, 0.4633], ["Ho", 0.3781, 0.2138, 0.4715], ["Ho", 0.3104, 0.465, 0.3808], ["O", 0.0779, 0.8007, 0.5018], ["Ho", 0.0604, 0.1925, 0.4793], ["O", 0.4314, 0.9161, 0.4497], ["Ho", 0.3913, 0.5327, 0.5224], ["O", 0.858, 0.1538, 0.2967], ["O", 0.0831, 0.4103, 0.7754], ["Ho", 0.2559, 0.7618, 0.4978], ["O", 0.5272, 0.1766, 0.5132], ["Ho", 0.4898, 0.3842, 0.6595], ["Ho", 0.6468, 0.0905, 0.4788], ["Ho", 0.9902, 0.4472, 0.4287], ["O", 0.9025, 0.7789, 0.336], ["Ho", 0.9642, 0.6308, 0.3161], ["O", 0.8741, 0.2166, 0.461], ["H", 0.4829, 0.5336, 0.2327], ["H", 0.192, 0.9026, 0.2814], ["H", 0.536, 0.8037, 0.2012], ["H", 0.0273, 0.548, 0.2105], ["H", 0.1979, 0.7288, 0.875], ["H", 0.7737, 0.8047, 0.8849], ["H", 0.5855, 0.8159, 0.9251], ["H", 0.0093, 0.5422, 0.9027]]}, "structure_after_r2scan": {"lattice_angstrom": [[11.424, 0.0, 0.0], [-5.712, 9.894, 0.0], [0.0, 0.0, 24.349]], "sites_fractional": [["W", 0.2146, 0.6794, 0.0612], ["Se", 0.8822, 0.3467, 0.9934], ["Se", 0.8815, 0.345, 0.1308], ["W", 0.3807, 0.013, 0.0603], ["Se", 0.0473, 0.6796, 0.9932], ["Se", 0.0488, 0.6809, 0.1299], ["W", 0.2153, 0.1791, 0.0609], ["Se", 0.8814, 0.8452, 0.9937], ["Se", 0.8825, 0.8468, 0.131], ["W", 0.3801, 0.5098, 0.062], ["Se", 0.0473, 0.1791, 0.9925], ["Se", 0.0488, 0.1791, 0.13], ["W", 0.547, 0.8458, 0.0616], ["Se", 0.2156, 0.5129, 0.993], ["Se", 0.2154, 0.5133, 0.1305], ["W", 0.5487, 0.3462, 0.0617], ["Se", 0.2138, 0.0123, 0.9917], ["Se", 0.216, 0.0136, 0.13], ["W", 0.717, 0.6782, 0.0627], ["Se", 0.3823, 0.3456, 0.9925], ["Se", 0.3809, 0.3438, 0.1305], ["W", 0.8812, 0.0122, 0.0617], ["Se", 0.5486, 0.676, 0.9951], ["Se", 0.5481, 0.6779, 0.1299], ["W", 0.7154, 0.1798, 0.0616], ["Se", 0.3812, 0.8454, 0.9921], ["Se", 0.3793, 0.8471, 0.1289], ["W", 0.8814, 0.512, 0.0622], ["Se", 0.55, 0.1809, 0.9924], ["Se", 0.5473, 0.1781, 0.1299], ["W", 0.0486, 0.8473, 0.0617], ["Se", 0.716, 0.5125, 0.9931], ["Se", 0.715, 0.5111, 0.1314], ["W", 0.0486, 0.3464, 0.0618], ["Se", 0.7149, 0.0128, 0.9931], ["Se", 0.7142, 0.0124, 0.1302], ["Ho", 0.675, 0.5356, 0.7671], ["Ho", 0.3981, 0.0252, 0.3738], ["O", 0.9091, 0.5033, 0.6056], ["Ho", 0.5052, 0.7998, 0.6054], ["Ho", 0.3602, 0.6339, 0.8605], ["O", 0.5829, 0.1885, 0.2932], ["O", 0.2864, 0.3206, 0.3178], ["O", 0.0084, 0.2844, 0.6311], ["O", 0.5867, 0.4467, 0.8484], ["O", 0.045, 0.5259, 0.867], ["Ho", 0.4683, 0.3065, 0.3023], ["Ho", 0.7919, 0.4061, 0.6774], ["O", 0.9259, 0.042, 0.554], ["O", 0.5702, 0.7127, 0.5434], ["O", 0.2952, 0.6633, 0.5721], ["Ho", 0.6253, 0.0171, 0.2928], ["O", 0.1901, 0.1004, 0.7998], ["O", 0.4552, 0.6721, 0.6759], ["O", 0.5528, 0.8168, 0.8845], ["O", 0.3115, 0.1583, 0.6323], ["Ho", 0.8482, 0.7856, 0.6657], ["Ho", 0.2524, 0.8309, 0.667], ["O", 0.0683, 0.3257, 0.3891], ["O", 0.0562, 0.671, 0.3999], ["Ho", 0.0076, 0.8306, 0.4225], ["Ho", 0.5032, 0.7937, 0.4057], ["O", 0.2436, 0.5493, 0.3209], ["O", 0.638, 0.3002, 0.7658], ["O", 0.6747, 0.873, 0.3377], ["O", 0.6282, 0.0224, 0.5677], ["O", 0.8777, 0.7679, 0.5787], ["Ho", 0.2924, 0.5091, 0.7175], ["O", 0.5348, 0.6055, 0.3852], ["Ho", 0.0881, 0.4852, 0.587], ["O", 0.4231, 0.6431, 0.7832], ["Ho", 0.17, 0.1285, 0.3606], ["O", 0.3025, 0.0873, 0.3104], ["Ho", 0.2917, 0.7201, 0.2755], ["Ho", 0.0624, 0.6166, 0.7784], ["O", 0.7945, 0.228, 0.8736], ["Ho", 0.889, 0.6011, 0.5282], ["Ho", 0.1785, 0.2523, 0.6023], ["Ho", 0.5958, 0.8054, 0.7341], ["O", 0.0632, 0.8134, 0.8018], ["Ho", 0.5717, 0.107, 0.7228], ["O", 0.4993, 0.8359, 0.2346], ["O", 0.5855, 0.2558, 0.6517], ["O", 0.6342, 0.0873, 0.385], ["O", 0.2551, 0.4076, 0.8628], ["O", 0.6891, 0.4855, 0.3385], ["Ho", 0.6393, 0.5049, 0.4304], ["O", 0.4282, 0.1567, 0.8564], ["O", 0.4743, 0.9442, 0.6604], ["Ho", 0.1029, 0.9332, 0.5701], ["O", 0.0835, 0.8769, 0.6609], ["O", 0.7842, 0.1926, 0.6916], ["O", 0.3291, 0.9934, 0.7348], ["Ho", 0.0297, 0.3238, 0.8504], ["O", 0.686, 0.918, 0.4542], ["O", 0.3625, 0.4371, 0.6095], ["Ho", 0.8095, 0.0861, 0.6144], ["Ho", 0.7692, 0.8362, 0.5166], ["O", 0.4783, 0.4263, 0.4888], ["O", 0.0506, 0.554, 0.5102], ["O", 0.9706, 0.0096, 0.7116], ["Ho", 0.9815, 0.2147, 0.7226], ["O", 0.1544, 0.37, 0.5331], ["Ho", 0.9574, 0.9324, 0.797], ["O", 0.421, 0.8654, 0.3343], ["O", 0.7168, 0.8814, 0.6514], ["O", 0.8679, 0.5386, 0.7509], ["O", 0.932, 0.1247, 0.8104], ["O", 0.1534, 0.8009, 0.2805], ["O", 0.2388, 0.266, 0.4294], ["O", 0.3258, 0.6176, 0.4509], ["Ho", 0.0357, 0.358, 0.3056], ["O", 0.1917, 0.277, 0.6988], ["Ho", 0.7318, 0.0237, 0.8507], ["O", 0.693, 0.5429, 0.6747], ["O", 0.9803, 0.0183, 0.4165], ["O", 0.4949, 0.2614, 0.393], ["Ho", 0.2746, 0.9674, 0.8186], ["O", 0.2771, 0.8989, 0.5783], ["Ho", 0.367, 0.3115, 0.8249], ["O", 0.9151, 0.4249, 0.3453], ["Ho", 0.6388, 0.2895, 0.8512], ["O", 0.2671, 0.7633, 0.845], ["O", 0.6105, 0.9798, 0.7798], ["O", 0.4464, 0.411, 0.745], ["Ho", 0.8233, 0.0572, 0.3871], ["O", 0.2258, 0.011, 0.4185], ["O", 0.1897, 0.132, 0.5305], ["Ho", 0.4692, 0.0916, 0.5934], ["O", 0.1781, 0.6335, 0.703], ["Ho", 0.6798, 0.6832, 0.3198], ["Ho", 0.7044, 0.3024, 0.3645], ["O", 0.8321, 0.8995, 0.8722], ["Ho", 0.192, 0.0787, 0.7071], ["O", 0.7862, 0.4346, 0.4503], ["O", 0.7574, 0.7602, 0.7575], ["O", 0.0617, 0.5393, 0.25], ["O", 0.5427, 0.5224, 0.2569], ["O", 0.8027, 0.6964, 0.4664], ["Ho", 0.366, 0.2069, 0.4743], ["Ho", 0.3027, 0.4585, 0.3861], ["O", 0.0697, 0.796, 0.5042], ["Ho", 0.0511, 0.1899, 0.48], ["O", 0.4241, 0.9089, 0.4529], ["Ho", 0.381, 0.5301, 0.5251], ["O", 0.8518, 0.1528, 0.3036], ["O", 0.077, 0.4095, 0.7711], ["Ho", 0.2461, 0.7562, 0.499], ["O", 0.5159, 0.1679, 0.5134], ["Ho", 0.4817, 0.3789, 0.659], ["Ho", 0.6355, 0.0811, 0.4804], ["Ho", 0.9829, 0.4432, 0.4339], ["O", 0.8919, 0.7652, 0.3415], ["Ho", 0.966, 0.6305, 0.3219], ["O", 0.8614, 0.2092, 0.46], ["H", 0.4578, 0.5181, 0.2488], ["H", 0.1921, 0.898, 0.2872], ["H", 0.5386, 0.8017, 0.2089], ["H", 0.0178, 0.5389, 0.2163], ["H", 0.1896, 0.7215, 0.8695], ["H", 0.7753, 0.805, 0.8805], ["H", 0.5973, 0.8016, 0.915], ["H", 0.9926, 0.5349, 0.8959]]}, "definitions": "The barrier for holes is the channel's valence edge less the insulator's, and that for electrons is the insulator's conduction edge less the channel's. By our own rule, the glass's valence edge passes over one filled level for every 20 anions, which in oxides usually puts it 0.2 to 0.7 eV under the highest, and with nitrogen can put it further. Its conduction edge passes over up to as many empty levels that are spread over fewer than ten atoms.", "run_times": ["r²SCAN and HSE06 on the channel in our DFT code, 2 runs (3 to 12 atoms): 24 to 45 s each on 16 vCPUs (AMD EPYC, Intel Xeon).", "melt, quench and vibrations of the glass with PET-MAD, 6 runs (95 atoms): 888 to 1,069 s each on 4 vCPUs (Intel Xeon).", "r²SCAN relaxation of the glass in our DFT code, 6 runs (95 atoms): 86 to 418 s each on 16 vCPUs (AMD EPYC).", "levels of the glass in our DFT code, once with HSE06 and twice with dielectric-dependent PBE0, 6 runs (95 atoms): 182 to 625 s each on 16 vCPUs (AMD EPYC, Intel Xeon).", "melt and quench of the film with PET-MAD, 16 runs (127 atoms): 2,087 to 2,541 s each on 4 vCPUs (AMD EPYC).", "relaxation of the sheet on the film with PET-MAD and D3, 16 runs (163 atoms): 475 to 734 s each on 4 vCPUs (AMD EPYC).", "r²SCAN+rVV10 relaxation of the stack in our DFT code, 16 runs (163 atoms): 100 to 213 s each on 16 vCPUs (AMD EPYC, Intel Xeon)."]}